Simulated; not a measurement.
{"formula": "BaCdS2", "space_group": "Pnma", "property": "orbital make-up of the electronic states", "method": {"name": "r²SCAN+rVV10, with Löwdin's projections of the states", "program": "our DFT code", "known_error": "In our tests on 61 crystals, our DFT code and VASP agreed within 0.05 eV on a centre and 1 point on a share nine times in ten, but another choice of orbitals often changes a share by 10 to 60% of itself, and typically moves a centre by 0.1 eV, or by 0.3 for an early metal's d and 0.7 for a metal's p."}, "notes": ["Our DFT code projects the states on free atoms' orbitals, made orthogonal by Löwdin's method, and our own script averages over energy, so counts and shares are approximate.", "A shell's centre is the mean energy of the middle 80% of its filled states, over all its element's atoms, and its marks are the means around their 10% and 90% points. Its count includes its share of the bonds, so a formally empty shell has one too.", "In our tests against measurement (in arXiv:1505.05245 and arXiv:2007.11150), r²SCAN put the d states of Zn and Cd 1.6 to 3.2 eV too high.", "Energies are from the valence-band top, and states are counted down to −17 eV. A shell may have gaps between its marks, so its centre is a mean and needn't be a level. Weight in a distant band can pull a mark far out, and the centre too.", "The shares of the highest filled and the lowest empty state are means over any states that are degenerate with them. Those within 0.3 eV can differ, since a flatter band nearby can outweigh that state.", "The empty d shell of Ba is projected on for the shares, and not for the counts.", "The d shell of Ba is wide enough to take in part of the neighbours' states, so its weight in the filled states can be too high.", "These states are calculated without spin–orbit coupling, which would split Ba 5p.", "The remaining notes are on the crystal's structure and ground state.", "The gap in r²SCAN+rVV10 is typically 20 to 30% too narrow, by our tests."], "caution": "Some of these results are doubtful; see the notes after them.", "values": {"filled_shells": {"Ba 5p": {"electrons_per_atom": 6.0, "centre_eV": -11.95, "lower_mark_eV": -12.8, "upper_mark_eV": -10.9}, "Cd 4d": {"electrons_per_atom": 10.0, "centre_eV": -7.77, "lower_mark_eV": -8.0, "upper_mark_eV": -7.5}, "S 3p": {"electrons_per_atom": 5.3, "centre_eV": -1.64, "lower_mark_eV": -3.9, "upper_mark_eV": -0.6}}, "shares_within_0.3_eV_of_the_valence_band_top_percent": {"S 3p": 90, "Ba 5d": 4, "Cd 4d": 2, "the rest": 4}, "shares_within_0.3_eV_of_the_conduction_band_bottom_percent": {"S 3p": 19, "Ba 5d": 11, "the rest": 70}, "shares_of_the_highest_filled_state_percent": {"S 3p": 92, "Ba 5d": 2, "Cd 4d": 2, "the rest": 4}, "shares_of_the_lowest_empty_state_percent": {"S 3p": 15, "Ba 5d": 7, "the rest": 78}}, "structure": {"cell": {"a": 7.244, "b": 4.19, "c": 13.868}, "sites": [["Ba", "4c", 0.1297, 0.25, 0.1419], ["Cd", "4c", 0.3864, 0.25, 0.8915], ["S", "4c", 0.1113, 0.25, 0.7453], ["S", "4c", 0.2327, 0.25, 0.4762]], "relaxed_in": "r²SCAN+rVV10", "starting_structure": "a measured one from the Crystallography Open Database"}, "ground_state": {"method": "r²SCAN+rVV10", "program": "our DFT code", "energy_above_hull_meV_per_atom": 12, "magnetic_order": "none"}, "notes_on_the_results": {"notes": ["The highest energy at which Ba 5p holds most of the states is −11.42 eV, with no empty range between that and the next filled states.", "The rest of the states lies in shells that aren't named, such as most elements' outer s, or in no orbital, as between the atoms. At the conduction-band bottom it is so large that the named shells are a poor description. Most metals' empty p shells aren't projected on, so their neighbours' counts and shares take in part of that weight.", "The remaining notes are on the crystal's structure and ground state.", "Learned potentials relaxed some other structures of this formula and put them higher, and DFT didn't calculate them, so one may still be lower."]}, "run_times": {"this_property": ["Our DFT code, r²SCAN+rVV10 single point with density of states, 2 runs (16 atoms, 72 k-points, 416-point k-mesh for the density of states): 32 to 40 s each on 16 vCPUs (AMD EPYC).", "Of these, the runs added for the analysis of the shells (methods run: r²SCAN+rVV10) used 8.5 vCPU-minutes.", "Of these, the runs added for the analysis of the band edges (methods run: r²SCAN+rVV10) used 11 vCPU-minutes.", "A calculation may also rest on runs that weren't added for it."]}}